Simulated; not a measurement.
{"formula": "NaMnBrCl2", "space_group": "Cmcm", "property": "magnetic ordering temperature, exchange couplings and magnons", "method": {"name": "r²SCAN+U (U = 1.7 eV on Mn) fit to collinear orders' energies, with a classical Monte Carlo", "program": "The DFT code and UppASD 6.0.2", "known_error": "On oxides and fluorides with a U it was mostly too low, and came within a quarter of the measured ordering temperature for 7 of 9 in our first test but only 1 of 11 in a second, where it gave 0.1 to 2 times the measured one, and it was far too high for a ferromagnetic iodide."}, "notes": ["These values belong to the calculated collinear order, which may well not be the real one, and another order would have others.", "The couplings are from the energies of collinear orders, with the relaxed crystal held. 12 runs were made, in cells of up to 20 atoms. The k-meshes have 20 to 48 points.", "The model leaves out anisotropy, which can hold a collinear order against a small gain.", "The Curie–Weiss temperature is much rougher than an ordering temperature, and can have the wrong sign where couplings compete.", "A coupling's neighbours are the number of such pairs that an atom of its first site has, on average.", "With the same couplings, quantum spins S would have mean-field and Curie–Weiss temperatures (S + 1)/S times as large as these classical ones.", "With a U the couplings and magnons may still be too strong. Classical spins order too low, which can hide that in the temperature.", "The remaining notes are on the crystal's structure and ground state.", "In our tests on five chlorides and bromides, the gap in r²SCAN with a U was up to 1.5 eV too narrow.", "r²SCAN+U can choose the wrong magnetic order, or give one to a crystal that really has none."], "values": {"neel_temperature_K": null, "mean_field_temperature_K": null, "curie_weiss_temperature_K": -24, "model_keeps_the_order": false, "magnon_bandwidth_meV": null, "mean_spins_with_what_they_induce_μB": {"Mn": 5.0}, "chief_couplings": [{"pair": "Mn–Mn", "distance_Å": 3.74, "neighbours": 2, "spins": "parallel", "J_meV": 0.74}, {"pair": "Mn–Mn", "distance_Å": 4.96, "neighbours": 2, "spins": "opposed", "J_meV": -3.64}, {"pair": "Mn–Mn", "distance_Å": 6.53, "neighbours": 4, "spins": "parallel", "J_meV": -0.1}]}, "structure": {"cell": {"a": 3.739, "b": 12.509, "c": 9.926}, "sites": [["Na", "4c", 0, 0.2341, 0.25], ["Mn", "4a", 0, 0, 0], ["Br", "4c", 0, 0.9134, 0.25], ["Cl", "8f", 0, 0.3697, 0.5647]], "relaxed_in": "r²SCAN+U (U = 1.7 eV on Mn)", "starting_structure": "a calculated one from the Alexandria database"}, "ground_state": {"method": "r²SCAN+U", "program": "dft", "energy_above_hull_meV_per_atom": 32, "magnetic_order": "antiferromagnetic"}, "notes_on_the_results": {"notes": ["They are fitted to E = −Σ J e·e over pairs of unit vectors, so a positive J favours parallel spins. There are 4 couplings, out to 6.5 Å, which take in those of longer bonds. Of the couplings, 1 is too small to tell from none, and taken as none. The model lacks a coupling between spins two steps apart along a row of neighbours, at 7.5 Å, which no order in a merely doubled cell can show. The fit misses the energies by 0.18 meV per spin, where those energies span 8.8 meV per spin. So large a misfit could hide weak couplings that matter, so the results are rough.", "All of one atom's couplings add up to: Mn +8.39 meV. In such a sum each counts as positive where it favours this order. In the model, parallel spins lie 7.3 meV per spin above this order, with the structure held.", "Cooled in UppASD, the model ends in another collinear order, 0.39 meV per spin below this order. That gain is 8.4% of the cooled state's energy. In that state the Mn–Mn pairs at 6.53 Å that are parallel in this order have a mean cosine of −1.00.", "In a classical Monte Carlo (UppASD) the cooled state orders at 18 K, against 35 K in mean field. Since that state isn't the collinear order that was calculated, neither of its temperatures is given as a value."]}, "run_times": {"this_property": ["r²SCAN+U single point, 12 runs (spin-polarised): from 13 s (10 atoms, 48 k-points) to 29 s (20 atoms, 20 k-points) on 4 vCPUs (Intel Xeon), summing to 4.4 min.", "UppASD, classical Heisenberg Monte Carlo temperature scan with the model's ground state (2 spins and 8 couplings per cell, supercells of some thousands of spins): 32 s on 16 vCPUs (AMD EPYC).", "Together these used 26 vCPU-minutes."]}}